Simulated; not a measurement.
{"formula": "LaNi2Bi2", "space_group": "P4/nmm", "property": "relaxed structure and formation energy", "method": {"name": "r²SCAN", "program": "dft", "known_error": "On compounds other than oxides and halides in our tests, it missed measured formation enthalpies by 0.06 eV per atom and volumes by 1.6% on average. Its competing phases and elements may have used any of our builds. Put on one zero, their energies agreed within 0.13 meV per atom in nine of ten, but about one magnetic run in fifty ended in another state."}, "notes": ["A learned potential took the relaxation's first steps, and DFT finished it. No distortion of lower symmetry was looked for, except any that an order of spins or orbitals brings, so the crystal may be unstable against one.", "The values with spin–orbit coupling rest on a further run, with no atom moved. All the others leave it out. In our tests on four compounds of Pb, formation energies lay 0.12 eV per atom below measured enthalpies on average without the coupling, and 0.03 below with it.", "The hull is built from a list of measured and predicted phases of these elements, in the same method. Most of those were relaxed by a learned potential and then loosely by DFT, which in a few left the potential's cell as it was.", "In our tests the cohesive energies of 22 transition metals missed by 0.4 eV per atom on average, and a compound carries its elements' errors in proportion.", "Without spin–orbit coupling, which lowers free atoms of Tl, Pb, Bi and Po, the cohesive energy is too high.", "The states at the Fermi level are averaged over about 0.1 eV.", "A label such as Ni1 counts that element's sites, in the structure's order.", "The formation energy is relative to double hcp La, ferromagnetic fcc Ni and rhombohedral Bi."], "structure": {"origin_choice": 2, "cell": {"a": 4.662, "c": 10.135}, "sites": [["La", "2c", 0.25, 0.25, 0.232], ["Ni", "2a", 0.75, 0.25, 0], ["Ni", "2c", 0.25, 0.25, 0.6219], ["Bi", "2b", 0.75, 0.25, 0.5], ["Bi", "2c", 0.25, 0.25, 0.8752]], "relaxed_in": "r²SCAN", "before_relaxation": {"source": "a calculated one from the Alexandria database", "space_group": "P4/nmm", "origin_choice": 2, "cell": {"a": 4.689, "c": 10.232}, "sites": [["La", "2c", 0.25, 0.25, 0.2312], ["Ni", "2a", 0.75, 0.25, 0], ["Ni", "2c", 0.25, 0.25, 0.6231], ["Bi", "2b", 0.75, 0.25, 0.5], ["Bi", "2c", 0.25, 0.25, 0.8749]]}}, "values": {"formation_energy_eV_per_atom": -0.433, "energy_above_hull_meV_per_atom": 92, "cohesive_energy_eV_per_atom": 3.99, "band_gap_eV": 0.0, "states_at_fermi_level_per_eV_per_atom": 0.46, "unenhanced_sommerfeld_coefficient_mJ_per_K2_per_mol_of_atoms": 1.09, "density_g_per_cm3": 10.17, "volume_Å3_per_atom": 22.03, "magnetic_order": "none", "formation_energy_with_spin_orbit_eV_per_atom": -0.388, "band_gap_with_spin_orbit_eV": 0.0, "states_at_fermi_level_with_spin_orbit_per_eV_per_atom": 0.45, "dimensions_of_bonding": 3, "is_polar": false, "nearest_neighbours_Å": {"Ni–Bi": 2.57, "La–Ni": 3.31}, "neighbours": {"La": "8 Ni (4 at 3.31 and 4 at 3.61 Å) and 9 Bi (4 at 3.47, 4 at 3.58 and 1 at 3.62 Å)", "Ni1": "4 Bi at 2.65 Å, 4 Ni at 3.30 Å and 4 La at 3.31 Å", "Ni2": "5 Bi (1 at 2.57 and 4 at 2.64 Å) and 4 La at 3.61 Å", "Bi1": "4 Ni at 2.64 Å, 4 Bi at 3.30 Å and 4 La at 3.58 Å", "Bi2": "5 Ni (1 at 2.57 and 4 at 2.65 Å) and 5 La (4 at 3.47 and 1 at 3.62 Å)"}, "lowest_mixture_of_other_formulas": [{"formula": "LaBi", "space_group": "Fm-3m", "share_of_atoms": 0.4, "formation_energy_eV_per_atom": -1.312, "structure_is_from": "the Materials Project"}, {"formula": "Ni", "share_of_atoms": 0.4}, {"formula": "Bi", "share_of_atoms": 0.2}], "energy_above_that_mixture_meV_per_atom": 92}, "notes_on_the_results": {"notes": ["Learned potentials relaxed some other structures of this formula and put them higher, and DFT didn't calculate them. The nearest is in space group I4/mmm, and is estimated to lie about 75 meV per atom higher.", "The relaxed crystal is itself among the listed phases, one built by analogy with a form of LaNi₂As₂.", "No lower state came from starting with parallel spins."]}, "run_times": {"relaxation_and_ground_state": ["The learned potential PET-OMat, first guess at the structure, which DFT may not use (10 atoms): 9 s on 4 vCPUs (AMD EPYC).", "r²SCAN single point, 5 runs (10 atoms): from 11 s (144 k-points, light settings) to 20 s (384 k-points) on 4 vCPUs (AMD EPYC), summing to 79 s.", "r²SCAN relaxation (10 atoms, 192 k-points, 5 steps): 12 s on 16 vCPUs (AMD EPYC).", "r²SCAN single point with band energies (10 atoms, 196 k-points, bands at 121 k-points): 12 s on 16 vCPUs (AMD EPYC).", "r²SCAN single point with density of states (10 atoms, 147 k-points, 1,176-point k-mesh for the density of states): 13 s on 16 vCPUs (AMD EPYC).", "r²SCAN+SOC single point with density of states (10 atoms, 147 k-points, 1,176-point k-mesh for the density of states): 39 s on 16 vCPUs (AMD EPYC).", "Together these used 26 vCPU-minutes."]}}